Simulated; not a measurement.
{"formula": "MgRuPtSn", "space_group": "Pmmm", "property": "Bader charges", "method": {"name": "r²SCAN, with Bader's analysis of the density", "program": "our DFT code", "known_error": "In our tests on over 100 crystals, our DFT code's and VASP's mean charges of an element differed by 0.01 e in the median, and by about 0.3 e at most, in perchlorates, where our DFT code's match a calculation with all the electrons."}, "notes": ["A Bader charge is not an oxidation state: in a salt it's usually smaller, and in an alloy it also counts how the atoms share the space.", "Our own script averages the atoms' charges, and gives any maximum of the density on a bond between two like atoms of a non-metal or metalloid to those atoms.", "Electrons between the atoms, as in an electride, count as an atom's unless the density has a maximum there.", "The values leave out spin–orbit coupling."], "caution": "The crystal's structure or ground state is in some doubt; see the notes after the results.", "structure": {"cell": {"a": 3.394, "b": 4.28, "c": 4.411}, "sites": [["Mg", "1a", 0, 0, 0], ["Ru", "1d", 0.5, 0, 0.5], ["Pt", "1f", 0.5, 0.5, 0], ["Sn", "1g", 0, 0.5, 0.5]], "relaxed_in": "r²SCAN", "starting_structure": "a calculated one from the Alexandria database"}, "values": {"mean_charges_e": {"Mg": 1.63, "Ru": -0.8, "Pt": -1.42, "Sn": 0.59}, "mean_basin_volumes_Å3": {"Mg": 5.1, "Ru": 19.9, "Pt": 22.9, "Sn": 16.2}}, "ground_state": {"method": "r²SCAN", "program": "our DFT code", "energy_above_hull_meV_per_atom": 86, "magnetic_order": "ferromagnetic", "kind_of_order_is_decided_in_this_method": false}, "notes_on_the_results": {"notes": ["The remaining notes are on the crystal's structure and ground state.", "DFT often gives a metal weak moments that the real one lacks, so this one's may not be real.", "The moments vanish in a run with spin–orbit coupling, so the magnetic order that is given may exist only without it."]}, "run_times": {"this_property": ["Our DFT code, r²SCAN single point with Bader charges (4 atoms, 3,380 k-points, spin-polarised): 52 s on 16 vCPUs (AMD EPYC)."]}}